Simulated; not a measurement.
{"formula": "KAlSiO4", "space_group": "P31c", "property": "effective masses", "method": {"name": "r²SCAN without spin–orbit coupling or phonons, as the bare bands' conductivity masses, averaged over each edge's carriers at 300 K", "program": "The DFT code and BoltzTraP2 26.3.1", "known_error": "In our tests against HSE06 with spin–orbit coupling, r²SCAN's mean masses were 8% off for the electrons of 12 semiconductors and 13% off for the holes of nine, which were mostly too light."}, "notes": ["A carrier's mass is the harmonic mean over directions.", "The distance to the next band is the least at one k-point, among the states within 0.1 eV of the edge.", "The remaining notes are on the crystal's structure and ground state.", "The gap in r²SCAN is typically 20 to 30% too narrow, by our tests."], "structure": {"cell": {"a": 5.147, "c": 8.774}, "sites": [["K", "2a", 0, 0, 0], ["Al", "2b", "1/3", "2/3", 0.1929], ["Si", "2b", "1/3", "2/3", 0.8107], ["O", "2b", "1/3", "2/3", 0.9951], ["O", "6c", 0.0149, 0.3909, 0.7526]], "relaxed_in": "r²SCAN", "starting_structure": "a measured one from the Crystallography Open Database"}, "values": {"electron_mass_mₑ": 0.51, "electron_masses_by_direction_mₑ": {"in the ab plane": 0.5, "along c": 0.51}, "electron_density_of_states_mass_mₑ": 0.5, "effective_density_of_conduction_states_at_300_K_per_cm3": 8.9e+18, "conduction_bottom_at": "Γ", "distance_to_the_next_conduction_band_eV": 1.93, "hole_mass_mₑ": 2.8, "hole_masses_by_direction_mₑ": {"in the ab plane": 7.7, "along c": 1.2}, "hole_density_of_states_mass_mₑ": 5.8, "effective_density_of_valence_states_at_300_K_per_cm3": 3.5e+20, "valence_top_at": "Γ", "distance_to_the_next_valence_band_eV": 0.0}, "ground_state": {"method": "r²SCAN", "program": "dft", "energy_above_hull_meV_per_atom": 0, "magnetic_order": "none"}, "notes_on_the_results": {"notes": ["Two bands meet at the valence top."]}, "run_times": {"this_property": ["r²SCAN single point with band energies (14 atoms, 48 k-points, bands at 40 k-points): 11 s on 4 vCPUs (AMD EPYC).", "r²SCAN single point with band energies, 4 runs (14 atoms, 48 k-points): from 9 s (bands at 320 k-points) to 20 s (bands at 250 k-points) on 16 vCPUs (AMD EPYC), summing to 60 s.", "BoltzTraP2, band interpolation and Boltzmann transport (14 atoms, 5 bands, 472 irreducible k-points): 7 s on 4 vCPUs (AMD EPYC).", "Together these used 17 vCPU-minutes."]}}